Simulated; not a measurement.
{"formula": "BaSr3Ge2", "space_group": "Pmc2_1", "property": "Seebeck coefficient against doping and temperature", "of": {"carriers": "electrons"}, "method": {"name": "Boltzmann equation at a constant relaxation time, on r²SCAN's bands with spin–orbit coupling", "program": "The DFT code and BoltzTraP2 26.3.1", "known_error": "In our tests on 18 doped crystals with gaps under 1 eV in r²SCAN, it missed 76 measured coefficients by 24 μV/K in the median, and nine in ten by under 100. Our checks add no k-points between the lines that a note describes, so a value can occasionally be off by several times what they show, above all where many bands cross near an edge, as in a supercell."}, "notes": ["The undoped values hang on the gap, and the coefficient above all on the assumption that electrons and holes have the same relaxation time. At 300 K they hold only for a perfect crystal, since a real one's defects can outnumber so few carriers.", "Each mass is that of one parabolic band with as many electrons and the same conductivity or Seebeck coefficient. Those are of the electrons alone, and count the undoped crystal's own among them.", "The values without an axis are for grains of all orientations side by side.", "While one sign of carrier conducts, the coefficient depends on how the relaxation time changes with energy, and not on its length. The second set of values has scattering in proportion to the density of states, which in doped crystals missed measurements by more, nearly always falling short, and sometimes had the wrong sign.", "Doping only moves the Fermi level in the static crystal's bands, which is crude at 10²¹ per cm³. Phonon drag and polarons are left out, and whether the crystal can be so doped or so heated isn't calculated."], "caution": "Some of these results are doubtful; see the notes after them.", "values": {"net_doping_per_cm3": [1e+18, 1e+19, 1e+20, 1e+21], "seebeck_coefficient_microvolt_per_K": {"300 K": [-321, -145, -46, null], "600 K": [-280, -231, -94, -63], "900 K": [-154, -229, -146, -85]}, "seebeck_coefficient_with_scattering_by_density_of_states_microvolt_per_K": {"300 K": [-264, -93, -9, null], "600 K": [-297, -164, -27, 59], "900 K": [-207, -188, -55, 54]}, "seebeck_coefficient_by_axis_microvolt_per_K": {"a": {"300 K": [-320, -143, -45, null], "600 K": [-260, -229, -92, -49], "900 K": [-140, -221, -140, -63]}, "b": {"300 K": [-330, -154, -52, null], "600 K": [-351, -245, -101, -47], "900 K": [-224, -260, -151, -82]}, "c": {"300 K": [-319, -143, -42, null], "600 K": [-303, -228, -94, -107], "900 K": [-149, -233, -164, -134]}}, "conductivity_over_relaxation_time_1e18_per_ohm_m_s": {"300 K": [0.12, 1.1, 7.5, null], "600 K": [0.15, 0.95, 7.0, 29], "900 K": [0.63, 1.0, 5.9, 27]}, "conductivity_over_relaxation_time_by_axis_1e18_per_ohm_m_s": {"a": {"300 K": [0.25, 2.2, 15, null], "600 K": [0.31, 1.9, 14, 51], "900 K": [1.3, 2.0, 11, 46]}, "b": {"300 K": [0.05, 0.48, 3.8, null], "600 K": [0.063, 0.43, 3.6, 13], "900 K": [0.27, 0.47, 3.0, 13]}, "c": {"300 K": [0.07, 0.64, 4.1, null], "600 K": [0.082, 0.53, 3.8, 22], "900 K": [0.35, 0.57, 3.4, 21]}}, "undoped_seebeck_coefficient_microvolt_per_K": {"300 K": -114, "600 K": -111, "900 K": -135}, "undoped_seebeck_coefficient_with_scattering_by_density_of_states_microvolt_per_K": {"300 K": -466, "600 K": -274, "900 K": -206}, "undoped_seebeck_coefficient_by_axis_microvolt_per_K": {"a": {"300 K": -22, "600 K": -71, "900 K": -121}, "b": {"300 K": -406, "600 K": -267, "900 K": -211}, "c": {"300 K": -360, "600 K": -164, "900 K": -129}}, "undoped_conductivity_over_relaxation_time_1e18_per_ohm_m_s": {"300 K": 0.0011, "600 K": 0.1, "900 K": 0.61}, "undoped_conductivity_over_relaxation_time_by_axis_1e18_per_ohm_m_s": {"a": {"300 K": 0.0025, "600 K": 0.22, "900 K": 1.2}, "b": {"300 K": 0.00035, "600 K": 0.037, "900 K": 0.25}, "c": {"300 K": 0.00051, "600 K": 0.052, "900 K": 0.34}}, "undoped_carriers_of_each_sign_per_cm3": {"300 K": 5400000000000000.0, "600 K": 6.8e+17, "900 K": 5.8e+18}, "fermi_level_above_the_conduction_band_bottom_eV": {"300 K": [-0.03, 0.05, 0.22, null], "600 K": [-0.11, 0.01, 0.2, 0.5], "900 K": [-0.11, -0.05, 0.16, 0.47]}, "conductivity_mass_in_electron_masses": {"300 K": [0.23, 0.25, 0.37, null], "600 K": [0.28, 0.3, 0.4, 0.97], "900 K": [0.36, 0.37, 0.47, 1.1]}, "seebeck_mass_in_electron_masses": {"300 K": [0.26, 0.27, 0.33, null], "600 K": [0.29, 0.3, 0.36, 1.1], "900 K": [0.35, 0.35, 0.43, 0.99]}, "highest_power_factor_over_relaxation_time_1e10_W_per_m_K2_s": {"300 K": 3.8, "600 K": 12, "900 K": 19}, "doping_at_that_power_factor_per_cm3": {"300 K": 8e+20, "600 K": 1e+21, "900 K": 1e+21}, "seebeck_coefficient_at_that_power_factor_microvolt_per_K": {"300 K": -37, "600 K": -63, "900 K": -85}, "with_a_coefficient_of_at_least_100_microvolt_per_K": {"highest_power_factor_over_relaxation_time_1e10_W_per_m_K2_s": {"300 K": 2.3, "600 K": 6.4, "900 K": 16}, "doping_at_that_power_factor_per_cm3": {"300 K": 1e+19, "600 K": 4e+19, "900 K": 4e+20}, "seebeck_coefficient_at_that_power_factor_microvolt_per_K": {"300 K": -135, "600 K": -132, "900 K": -100}}, "gap_of_these_bands_eV": 0.37}, "structure": {"cell": {"a": 5.222, "b": 9.624, "c": 8.385}, "sites": [["Ba", "2a", 0, 0.076, 0], ["Sr", "2a", 0, 0.3323, 0.3714], ["Sr", "2b", 0.5, 0.1735, 0.6665], ["Sr", "2b", 0.5, 0.4254, 0.0426], ["Ge", "2a", 0, 0.3538, 0.7575], ["Ge", "2b", 0.5, 0.1523, 0.2777]], "relaxed_in": "r²SCAN", "starting_structure": "a calculated one from the Alexandria database"}, "ground_state": {"method": "r²SCAN", "program": "dft", "energy_above_hull_meV_per_atom": 4, "magnetic_order": "none"}, "notes_on_the_results": {"notes": ["The undoped crystal's own electrons and holes change the coefficient by 10 μV/K or more up to 10¹⁸ per cm³ at 600 K and up to 10¹⁹ at 900 K, and the second set's often at heavier doping and lower temperature too. Those values hang on the gap, and on giving electrons and holes the same relaxation time. r²SCAN usually makes a gap too narrow. HSE06 gives these bands a gap of 0.54 eV.", "The bands have a gap of 0.37 eV, against a gap of 0.37 eV without spin–orbit coupling.", "Within 0.3 eV of their bottom, the conduction bands have minima at Γ (one valley).", "The sums count the calculated bands' states within 1.2 eV of the band edges, with BoltzTraP2's limit on the Fermi function's argument (fd._FD_XMAX) set to 60. For the second set, our script finds the mean squared velocity at each energy in bins of 0.005 meV, on up to eight randomly shifted k-meshes.", "BoltzTraP2 interpolated the bands from 288 k-points that symmetry leaves distinct, and misses further points near the edges by about 1 meV. The crystal's lattice planes lie up to 9.6 Å apart, so each k-point near a band edge was put on a line of 12 across the zone, at right angles to those planes. As a check, the sums were repeated with lines of half as many, and with a Fourier series that is smoother from one line to the next, each time with other random shifts. That changes the given tables of Seebeck coefficients and conductivities by 2% or less, with a coefficient's size taken as at least 86 μV/K and at most 500.", "A null Seebeck coefficient at one doping is where the Fermi level would lie over 0.5 eV beyond the gap, which wasn't calculated.", "The highest power factor is sought among the dopings of 10¹⁷ to 10²¹ per cm³ that give the coefficient the carriers' own sign, and leave the Fermi level within 0.5 eV of the gap. At 300, 600 and 900 K it is still rising at one of those limits. At 300, 600 and 900 K its coefficient is under 100 μV/K in size, so the carriers' own conduction of heat would leave a poor thermoelectric.", "The remaining notes are on the crystal's structure and ground state.", "In r²SCAN, a gap as narrow as this crystal's is often half the real one, or less."]}, "run_times": {"this_property": ["r²SCAN+SOC single point with band energies, 4 runs (12 atoms, 54 k-points): from 31 s (bands at 24 k-points) to 46 s (bands at 38 k-points) on 16 vCPUs (AMD EPYC), summing to 2.4 min.", "r²SCAN+SOC single point with band energies (12 atoms, 54 k-points, bands at 212 k-points): 10 min on 16 vCPUs (Intel Xeon).", "BoltzTraP2, band interpolation and Boltzmann transport, 3 runs (12 atoms, 30 bands): from 27 s (288 irreducible k-points) to 32 s (198 irreducible k-points) on 4 vCPUs (Intel Xeon), summing to 91 s.", "BoltzTraP2, band interpolation and search for valleys (12 atoms, 30 bands, 82 irreducible k-points): 4 s on 4 vCPUs (Intel Xeon).", "Together these used 3.5 vCPU-hours."]}}